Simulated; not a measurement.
{"formula": "BiSnSbO6", "space_group": "P312", "property": "point defect", "of": {"defect": "interstitial H"}, "method": {"name": "HSE06 supercell at one k-point, with the atoms held where r²SCAN left them after a search in PBEsol, and corrected for its size", "program": "VASP 6.6.1, with our DFT code for the band gap and the permittivities, and pydefect 0.10.1 for the correction"}, "notes": ["Charges from +1 to −1 were calculated, in a supercell of 72 atoms whose images lie 9.9 Å apart. There, at one mean-value k-point, away from Γ, VASP relaxed ten defect structures with PBEsol, and then, with r²SCAN, the best at each charge that the defect held. A relaxation stops, often at its first step in the second functional, once it is predicted to gain under 4 meV more in the first or 8 meV in the second, and that gain is counted. One that runs out of steps may have up to 50 meV left. The size correction (after Kumagai and Oba) uses a static permittivity of 23 to 25 by axis.", "Only its likeliest places were calculated, so a lower one may have been missed. Only the nearest neighbours are listed, so longer bonds may be left out.", "In such a compound of Bi, HSE06's gap may be too wide as well as too narrow, and the levels' depths err with it.", "The remaining notes are on the crystal's structure and ground state.", "With spin–orbit coupling a gap in r²SCAN is usually too narrow, so it needn't be nearer the real one than the gap without."], "caution": "Some of these results are doubtful; see the notes after them.", "values": {"host_band_gap_eV": 3.45, "stable_charges": null, "transition_levels": [{"charges": "+1/-1", "above_valence_band_eV": null, "below_conduction_band_eV": null}]}, "structure": {"cell": {"a": 5.357, "c": 4.965}, "sites": [["Bi", "1a", 0, 0, 0], ["Sn", "1d", "1/3", "2/3", 0.5], ["Sb", "1f", "2/3", "1/3", 0.5], ["O", "6l", 0.3697, 0.01, 0.2791]], "relaxed_in": "r²SCAN", "starting_structure": "a calculated one, made by putting other elements into a structure from the Materials Project or the Crystallography Open Database and relaxing it with the learned potential PET-OMat"}, "ground_state": {"method": "r²SCAN", "program": "our DFT code", "energy_above_hull_meV_per_atom": 30, "magnetic_order": "none"}, "notes_on_the_results": {"notes": ["VASP then ran HSE06 on four of the defect's structures and on the perfect cell, with the atoms held. Those are the states that were stable in r²SCAN or might become so, and the hybrid hasn't tested any other charge. The valence-band top is the perfect cell's highest level, moved by r²SCAN's step from its k-point to the true top, and the gap of 3.4 eV is HSE06's by our DFT code. These values leave out spin–orbit coupling, which narrows the ground state's gap by 0.39 eV.", "As the Fermi level rises through the gap, the defect's charge seems to go from +1 to −1. (+1/−1) isn't settled: at a charge of 0, the study in r²SCAN, with self-interaction taken out, traps its electron, and the hybrid binds it less than that study does, and by under 0.6 eV if at all, on a structure from that study. Whatever that state's energy, the charges +1 and −1 cross 2.99 eV above the valence-band top and 0.46 eV below the conduction-band bottom, so the donor level is at least that deep. The charge of −1 may not be stable at all, since the state at a charge of 0 may lie lower.", "Counting from the valence-band top, the study from r²SCAN's energies, in the same gap, has (+1/0) at 2.93 eV; (0/−1) at 3.01 eV. That study's energy at a charge of 0 isn't plain r²SCAN's, whose self-interaction tends to spread a carrier. The trapped electron's energy is taken from its orbital, as calculated in the same structure without that carrier. Not all of that study's levels are settled.", "At a charge of +1, it has 1 O at 1.05 Å. At a charge of −1, it has 1 O at 1.01 Å, and one O atom has moved 0.8 Å towards it.", "With self-interaction taken out, the study in r²SCAN traps an electron 0.52 eV from the conduction-band bottom, at a charge of 0. Methods can differ by half an eV or more on such a carrier, even on one structure.", "In r²SCAN the lowest state at a charge of −1 came from the proton's own structure, and lies 1.14 eV below the best from the other starting structures. From +1 to that state the H stays bonded to O, and one Sb–O bond lengthens from 2.12 to 2.72 Å.", "These further numbers aren't settled. A state at a charge of 0 isn't counted, since a carrier is bound less than in r²SCAN with its self-interaction taken out. If it is counted, then by HSE06's own states, at +1, 0 and −1, the metastable (+1/0) lies 0.01 eV below the conduction-band bottom.", "Another form of this crystal is 1 meV per atom lower, so this one may be unstable to a distortion that this supercell can't hold.", "The remaining notes are on the crystal's structure and ground state.", "Without spin–orbit coupling, a wide gap in r²SCAN of an oxide of Bi is typically within about 10% of the measured edge of absorption."], "on_the_method": {"known_error": "This sort of defect wasn't checked systematically, but donors' levels deeper than 0.1 eV were 0.3 eV from measured ones on average, and anion vacancies' 0.5 eV."}}, "run_times": {"this_property": ["Our DFT code, r²SCAN single point (9 atoms, 96 k-points): 7 s on 4 vCPUs (AMD EPYC).", "Our DFT code, HSE06 single point with band energies (9 atoms, 96 k-points, bands at 2 k-points): 46 s on 16 vCPUs (Intel Xeon).", "Our DFT code, r²SCAN single point with band energies (9 atoms, 150 k-points, bands at 4 k-points): 14 s on 4 vCPUs (Intel Xeon).", "Our DFT code, r²SCAN DFPT Γ-point phonons, permittivity and Born charges with their ground state (9 atoms, 96 k-points, further k-points of its own for the field's response): 39 s on 16 vCPUs (Intel Xeon).", "pydefect, finite-size charge corrections, 19 runs: 2 to 4 s each on 4 vCPUs (AMD EPYC), summing to 59 s.", "Its runs, timed or not, include those on the perfect crystal, and the semilocal search for the defect's structures."]}}